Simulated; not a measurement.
{"formula": "YNiF5", "space_group": "C2/c", "property": "dielectric response", "method": {"name": "r²SCAN+U (U = 2.4 eV on Ni) finite displacements for the vibrations and the Born charges, by forces and Berry phases, and HSE06 perturbation theory for the electronic permittivity, at 0 K, in its magnetic order", "program": "dft", "known_error": "In our tests of this method on magnetic insulators in which HSE06 gave a value, most of them with a U, the electronic permittivity was typically 5% from the measured one (12 crystals, whose mean errors reached 10%), and the static one typically 7% (15, many measured at room temperature, whose mean errors reached 21%)."}, "notes": ["Perturbation theory here doesn't take r²SCAN with spin, so the electronic permittivity is HSE06's, on the same structure.", "The indices and the reflectance, at normal incidence, hold well below the gap and above the vibrations, and the polarisability is by Clausius and Mossotti's relation. A single permittivity is a mean over directions, and the single index and the reflectance follow from the mean electronic permittivity. The principal indices are listed lowest first, and the birefringence is their spread.", "Tensors have x along a and y in the plane of a and b, and a Born tensor is that of the atom at its site's listed position, with a row for each direction of the field. An element's sites are numbered in the structure's order.", "The listed frequencies are harmonic, at Γ and transverse, with each degenerate set given once. Stability away from Γ wasn't calculated.", "The remaining notes are on the crystal's structure and ground state.", "In our tests on five chlorides and bromides, the gap in r²SCAN with a U was up to 1.5 eV too narrow. We have tested no fluoride, whose gap may be several eV too narrow.", "r²SCAN+U can choose the wrong magnetic order, or give one to a crystal that really has none."], "structure": {"cell": {"a": 8.955, "b": 6.537, "c": 7.511, "beta": 114.64}, "sites": [["Y", "4e", 0, 0.4449, 0.25], ["Ni", "4a", 0, 0, 0], ["F", "4e", 0, 0.1017, 0.25], ["F", "8f", 0.0104, 0.3099, 0.9655], ["F", "8f", 0.2398, 0.026, 0.6242]], "relaxed_in": "r²SCAN+U (U = 2.4 eV on Ni)", "starting_structure": "a calculated one from the Alexandria database"}, "values": {"static_permittivity": 6.36, "electronic_permittivity": 2.18, "ionic_permittivity": 4.19, "refractive_index": 1.48, "principal_refractive_indices": [1.468, 1.47, 1.49], "birefringence": 0.022, "reflectance_below_the_gap": 0.037, "electronic_polarisability_Å3_per_formula_unit": 6.73, "static_permittivity_tensor": [[5.4, 0, -0.98], [0, 6.4, 0], [-0.98, 0, 7.29]], "electronic_permittivity_tensor": [[2.21, 0, 0.03], [0, 2.16, 0], [0.03, 0, 2.17]], "born_charges_e": [{"site": "Y", "mean": 3.64, "tensor": [[3.8, 0, 0.06], [0, 3.44, 0], [0.08, 0, 3.67]]}, {"site": "Ni", "mean": 2.2, "tensor": [[2.24, -0.19, 0.13], [-0.18, 2.28, 0.24], [0.11, 0.2, 2.07]]}, {"site": "F1", "mean": -1.12, "tensor": [[-0.73, 0, 0.33], [0, -1.31, 0], [0.33, 0, -1.31]]}, {"site": "F2", "mean": -1.19, "tensor": [[-0.76, -0.11, 0.31], [-0.08, -1.52, 0.19], [0.3, 0.21, -1.28]]}, {"site": "F3", "mean": -1.17, "tensor": [[-1.9, -0.14, -0.56], [-0.1, -0.69, -0.02], [-0.56, -0.04, -0.94]]}], "infrared_active_frequencies_cm-1": [112, 122, 123, 152, 179, 190, 199, 221, 229, 236, 253, 269, 281, 296, 317, 353, 370, 427, 489, 497, 552], "permittivity_that_each_adds": [0.71, 0.11, 0.28, 0.56, 0.09, 0.02, 0.03, 0.33, 0.21, 0.01, 0.04, 0.38, 0.06, 0.0, 0.0, 0.55, 0.28, 0.03, 0.09, 0.41, 0.01], "other_optical_frequencies_cm-1": [48, 61, 84, 143, 160, 179, 199, 206, 241, 253, 275, 276, 361, 392, 419, 444, 556, 563], "highest_polar_longitudinal_frequency_cm-1": 639}, "ground_state": {"method": "r²SCAN+U", "program": "dft", "energy_above_hull_meV_per_atom": 69, "magnetic_order": "antiferromagnetic"}, "notes_on_the_results": {"notes": ["Of the 4.19 that the ions add to the mean permittivity, 0.71 comes from the vibration at 112 cm⁻¹ (kinetic energy 52% F, 32% Y and 17% Ni), 0.56 from that at 152 cm⁻¹ (87% F and 10% Y) and 0.55 from that at 353 cm⁻¹ (75% F and 16% Ni). The polar vibrations' mean frequency, weighted by what each adds and taken over inverse squares, is 175 cm⁻¹.", "The lowest optical vibration's kinetic energy is 100% F, and the highest one's 94% F.", "The structure's symmetry forbids piezoelectricity.", "For comparison, the crystal was relaxed again and calculated wholly in PBEsol, with a U of 6.2 eV on Ni. Its volume there is 0.4% smaller. Its gap on the k-mesh is then 5.53 eV. That gives a mean electronic permittivity of 2.37 and a static one of 6.81, with the lowest vibration at 53 cm⁻¹. That relaxation, and any run in PBEsol with phonons or Berry phases, count in this record's times, but not in its values."]}, "run_times": {"this_property": ["r²SCAN+U finite-difference Γ-point phonons with their ground state (14 atoms, 48 k-points, spin-polarised): 3.2 min on 16 vCPUs (AMD EPYC).", "r²SCAN+U single point with Berry-phase polarisation, 22 runs (14 atoms, 48 k-points, spin-polarised): 18 to 35 s each on 4 vCPUs, summing to 9.8 min.", "HSE06 single point (14 atoms, 16 k-points, spin-polarised): 14 s on 16 vCPUs (AMD EPYC).", "HSE06 DFPT permittivity and Born charges with their ground state (14 atoms, 16 k-points, further k-points of its own for the field's response, spin-polarised): 3.4 min on 16 vCPUs (AMD EPYC).", "PBEsol+U single point (14 atoms, 48 k-points, spin-polarised): 16 s on 4 vCPUs (Intel Xeon).", "PBEsol+U single point (14 atoms, 243 k-points, spin-polarised): 16 s on 16 vCPUs (AMD EPYC).", "PBEsol+U relaxation (14 atoms, 48 k-points, spin-polarised, 5 steps): 9 s on 16 vCPUs (AMD EPYC).", "PBEsol+U single point with band energies, 2 runs (14 atoms, 243 k-points, spin-polarised): 18 s (bands at 115 k-points) and 20 s (bands at 185 k-points) on 16 vCPUs (AMD EPYC).", "PBEsol+U DFPT Γ-point phonons, permittivity and Born charges with their ground state (14 atoms, 48 k-points, further k-points of its own for the field's response, spin-polarised): 55 s on 16 vCPUs (AMD EPYC).", "Together these used 3.0 vCPU-hours."]}}